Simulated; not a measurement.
{"formula": "Sr2RhN", "space_group": "P4/mmm", "property": "optical response and colour of a metal", "method": {"name": "r²SCAN+rVV10", "program": "dft", "known_error": "In our tests on 21 metals, its reflectance near 633 nm missed the measured one by 4 percentage points in the median, but by 19 to 28 in copper, TiN and AuAl₂, and in an earlier test by 38 in VN."}, "notes": ["The spectrum is that of independent particles, without local fields or spin–orbit coupling. The free electrons' damping isn't calculated, but taken as 0.1 eV. The transitions between bands are smeared by 0.1 eV, and their lifetimes, which would smooth peaks and dips, are left out.", "A reflectance is a flat surface's at normal incidence, and the colour is that of its mirror reflection in daylight. They and ε are means over polarisations. The film is free-standing and has that mean ε, and the sunlight is AM1.5G. The sphere is far smaller than the wavelength, and a value for a range is a mean over photon energy.", "The lowest plasmon is taken as the first energy at which ε₁ rises through zero with an ε₂ under 2, or under 5 if that zero is sharp. The strongest peak of energy loss can lie far higher."], "caution": "Some of these results are doubtful; see the notes after them.", "values": {"unscreened_plasma_energy_of_free_electrons_eV": 4.07, "least_unscreened_plasma_energy_over_polarisations_eV": 1.7, "polarisation_of_plasmon_and_onset": "along c", "lowest_plasmon_eV": 5.34, "interband_onset_eV": null, "reflectance_percent": {"450 nm": 46, "550 nm": 50, "633 nm": 48, "650 nm": 48}, "permittivity_at_633_nm": {"ε1": 1.2, "ε2": 7.0}, "interband_ε2": {"0.5 eV": 16, "0.75 eV": 13, "1 eV": 16, "1.25 eV": 7.7, "1.5 eV": 5.5, "2 eV": 7.0, "3 eV": 4.0, "5 eV": 2.8}, "colour_CIELAB": {"L*": 76, "a*": -4, "b*": 3, "C*": 5}, "sunlight_absorbed_by_an_opaque_piece_percent": 50, "daylight_through_a_10_nm_film_percent": 45, "width_of_hyperbolic_range_eV": 0.0, "absorption_of_a_small_sphere_in_water_um2_per_um3": {"400 to 700 nm": 38, "700 to 1350 nm": 7.7}, "mean_interband_ε2_from_800_to_2500_nm": 12}, "structure": {"cell": {"a": 5.32, "c": 3.786}, "sites": [["Sr", "2e", 0, 0.5, 0.5], ["Rh", "1a", 0, 0, 0], ["N", "1b", 0, 0, 0.5]], "relaxed_in": "r²SCAN+rVV10", "starting_structure": "a calculated one from the Alexandria database"}, "ground_state": {"method": "r²SCAN+rVV10", "program": "dft", "energy_above_hull_meV_per_atom": 37, "magnetic_order": "none"}, "notes_on_the_results": {"notes": ["The free electrons' plasma energy is 4.07 eV (1.7 across c and 6.6 along c). The plasmon is given for light polarised along c, where the crystal conducts best. That polarisation's ε₁ first rises through zero at 3.75 eV, but with an ε₂ of 2.0 that is too damped to count as a plasmon. With such a loss a zero counts only if its width is under a fifth of its energy, and this one's width is 1.10 eV. The lowest zero that is sharp, or has little loss, is the plasmon at 5.34 eV. By axis, the lowest plasmons are: none under 8 eV (a zero at 0.35 eV is too damped) across c and 5.34 eV (a zero at 3.75 eV is too damped) along c.", "Up to 8 eV, the mean ε₂ of the transitions between bands has local peaks of 9.5 at 2.3 eV, 4.3 at 4.2 eV and 3.4 at 5.9 eV. For light polarised along c, the ε₂ of the transitions between bands is already over 1 at 0.3 eV, the lowest energy that is looked at, so no onset is given. A clear window, in which it stays under 1 just above the plasmon, is looked for only where the plasmon lies under 5 eV.", "At 633 nm, by axis, ε is 6.3 + 8.4i across c and −9.2 + 4.1i along c. Depending on the polarisation, it reflects 33% across c and 79% along c, a contrast of 46 points.", "Between 0.5 and 5 eV, a small sphere of it in water absorbs with its most prominent peak at 3.08 eV, where its cross-section for each volume is 80 μm² per μm³ and ε is −2.8 + 2.3i for the polarisation that absorbs most. The sphere's plasmon needs ε₁ near −3.5 and a small ε₂.", "From 0.89 eV to 2.44 eV, ε₁ is negative for one polarisation and positive for another, and that is the widest of several such stretches. But to count as hyperbolic it has to be larger in size than ε₂ in both, and no such range is 0.05 eV wide. Within that stretch it comes nearest at 1.68 eV, where ε is 6.0 + 6.4i across c and −14 + 4.6i along c.", "Its free electrons move almost only along one direction. Such a metal often opens a gap by a Peierls distortion, which needs a larger cell or less symmetry than the relaxation allows."]}, "run_times": {"this_property": ["r²SCAN+rVV10 single point with independent-particle optics (4 atoms, 512 k-points, 67 bands, k·p interpolation between the k-points): 39 s on 4 vCPUs (AMD EPYC)."]}}